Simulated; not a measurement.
{"formula": "Cu6FeTiSe8", "space_group": "P-42m", "property": "orbital make-up of the electronic states", "method": {"name": "r²SCAN, with Löwdin's projections of the states", "program": "our DFT code", "known_error": "In our tests on 61 crystals, our DFT code and VASP agreed within 0.05 eV on a centre and 1 point on a share nine times in ten, but another choice of orbitals often changes a share by 10 to 60% of itself, and typically moves a centre by 0.1 eV, or by 0.3 for an early metal's d and 0.7 for a metal's p."}, "notes": ["Our DFT code projects the states on free atoms' orbitals, made orthogonal by Löwdin's method, and our own script averages over energy, so counts and shares are approximate.", "A shell's centre is the mean energy of the middle 80% of its filled states, over all its element's atoms, and its marks are the means around their 10% and 90% points. Its count includes its share of the bonds, so a formally empty shell has one too.", "Energies are from the Fermi level, and states are counted down to −12 eV, or −17 for Ti 3d and Se 4p. A shell may have gaps between its marks, so its centre is a mean and needn't be a level. Weight in a distant band can pull a mark far out, and the centre too.", "Densities of states are of both spins, and are converged to about 5%, except beside narrow peaks and in dips. Those at the Fermi level are averaged over about 0.1 eV, so beside a steep edge they take in its tail.", "The rest of the states lies in shells that aren't named, such as most elements' outer s, or in no orbital, as between the atoms. Most metals' empty p shells aren't projected on, so their neighbours' counts and shares take in part of that weight.", "These states are calculated without spin–orbit coupling, which would split Se 4p.", "The remaining notes are on the crystal's structure and ground state.", "Without a U, r²SCAN can turn an insulating sulfide or selenide with moments into a metal, as r²SCAN did GaV₄S₈ in our tests, though most such metals had no gap in HSE06 either.", "r²SCAN can give a metal moments that are too large, or that the real one lacks, and can choose the wrong order."], "structure": {"cell": {"a": 5.602, "c": 11.108}, "sites": [["Cu", "2e", 0.5, 0, 0], ["Cu", "2f", 0.5, 0, 0.5], ["Cu", "2g", 0, 0, 0.2467], ["Fe", "1a", 0, 0, 0], ["Ti", "1c", 0, 0, 0.5], ["Se", "4n", 0.2451, 0.2451, 0.1207], ["Se", "4n", 0.2487, 0.2487, 0.626]], "relaxed_in": "r²SCAN", "starting_structure": "a calculated one, made by putting other elements into a structure from the Materials Project or the Crystallography Open Database and relaxing it with the learned potential PET-OMat"}, "values": {"filled_shells": {"Cu 3d": {"electrons_per_atom": 9.6, "centre_eV": -2.43, "lower_mark_eV": -3.9, "upper_mark_eV": -1.0}, "Fe 3d": {"electrons_per_atom": 6.5, "centre_eV": -3.49, "lower_mark_eV": -5.3, "upper_mark_eV": -1.1}, "Ti 3d": {"electrons_per_atom": 2.9, "centre_eV": -2.14, "lower_mark_eV": -6.4, "upper_mark_eV": -0.4}, "Se 4p": {"electrons_per_atom": 4.7, "centre_eV": -3.13, "lower_mark_eV": -5.1, "upper_mark_eV": -0.6}}, "states_at_the_fermi_level_per_eV_per_atom": 0.44, "mean_states_per_eV_per_atom_in_ranges_from_the_fermi_level": {"−1.5 to 0 eV": 0.95, "−0.3 to 0 eV": 0.74, "0 to 0.3 eV": 0.38, "0 to 1.5 eV": 0.33}, "shares_at_the_fermi_level_percent": {"Se 4p": 58, "Cu 3d": 32, "Fe 3d": 4, "Ti 3d": 3, "the rest": 3}, "states_at_the_fermi_level_per_eV_per_atom_of_its_element": {"Cu 3d": 0.37, "Fe 3d": 0.26, "Ti 3d": 0.24, "Se 4p": 0.5}}, "ground_state": {"method": "r²SCAN", "program": "our DFT code", "energy_above_hull_meV_per_atom": 0, "magnetic_order": "ferromagnetic"}, "notes_on_the_results": {"notes": ["Within 1.5 eV of the Fermi level the density of states, per eV and atom and averaged over about 0.1 eV, is highest (1.52) at −1.40 eV. Unaveraged, it is under 0.002, as in a gap or a very light band, from about +0.72 to +0.97 eV."]}, "run_times": {"this_property": ["Our DFT code, r²SCAN single point with density of states, 2 runs (16 atoms, 864-point k-mesh for the density of states, spin-polarised): 3.3 min (196 k-points) and 5.4 min (500 k-points) on 16 vCPUs (AMD EPYC)."]}}